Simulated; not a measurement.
{"formula": "SrCa2Ir", "space_group": "Pnma", "property": "electric field gradients and quadrupole couplings", "method": {"name": "r²SCAN", "program": "dft", "known_error": "These runs use's own PAW data, which differ from the ground state's."}, "notes": ["The gradients are for atoms at rest. Vzz is the tensor's principal value of largest size. A coupling is the size of eQVzz/h, for the isotope's tabulated quadrupole moment Q (Stone, IAEA, INDC(NDS)-0833, 2021).", "Spin–orbit coupling is left out, which can move the gradients at and beside Ir. In our tests it moved some heavy elements' by next to nothing, and Bi's in Bi₂Se₃ by over half."], "caution": "Some of these results are doubtful; see the notes after them.", "structure": {"cell": {"a": 8.053, "b": 9.397, "c": 6.425}, "sites": [["Sr", "4c", 0.0376, 0.25, 0.1197], ["Ca", "8d", 0.164, 0.0665, 0.6474], ["Ir", "4c", 0.3776, 0.25, 0.9285]], "relaxed_in": "r²SCAN", "starting_structure": "a calculated one from the Alexandria database"}, "values": {"sites": {"Sr": {"Vzz_1e21_V_per_m2": 5.78, "asymmetry": 0.76, "isotope": "87Sr", "quadrupole_coupling_size_MHz": 42.6, "highest_NQR_line_MHz": 6.76}, "Ca": {"Vzz_1e21_V_per_m2": 3.19, "asymmetry": 0.33, "isotope": "43Ca", "quadrupole_coupling_size_MHz": 3.15, "highest_NQR_line_MHz": 0.668}, "Ir": {"Vzz_1e21_V_per_m2": 9.5, "asymmetry": 0.08, "Vzz_axis": "along a", "isotope": "191Ir", "quadrupole_coupling_size_MHz": 187, "highest_NQR_line_MHz": 93.8}}}, "ground_state": {"method": "r²SCAN", "program": "dft", "energy_above_hull_meV_per_atom": 35, "magnetic_order": null}, "notes_on_the_results": {"notes": ["By Löwdin's projections in the DFT code, Ir's d orbitals hold 8.39 electrons, and dxy + dx²−y² − (dxz + dyz)/2 − dz² is −0.03, with z along the axis of Vzz. These counts move charge from anions to cations, so they compare only between sites with like neighbours, and to about 0.03 electron. A positive imbalance makes Vzz more positive, but uneven p orbitals, which aren't counted, often outweigh it.", "The gradient at Ir is less sure than the known error says.", "At Sr and Ca, a coarser mesh of k-points may change the gradient by up to a quarter, or by 0.04 × 10²¹ V/m² where it is small.", "The remaining notes are on the crystal's structure and ground state.", "Another structure of this formula, one from Alexandria in space group Cmcm, lies 8 meV per atom below the crystal."]}, "run_times": {"this_property": ["r²SCAN single point with electric field gradients (16 atoms, 420 k-points): 2.2 min on 4 vCPUs (Intel Xeon).", "r²SCAN single point with electric field gradients on a coarser k-mesh as a check (16 atoms, 200 k-points): 73 s on 4 vCPUs (Intel Xeon).", "r²SCAN single point (16 atoms, 200 k-points): 21 s on 16 vCPUs (Intel Xeon).", "Together these used 19 vCPU-minutes."]}}